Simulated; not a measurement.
{"formula": "CaCu2O4", "space_group": "I4_1/amd", "property": "refractive index and optical absorption", "method": {"name": "r²SCAN by independent particles, moved to HSE06's gap, without excitons, local fields, phonons or spin–orbit coupling", "program": "dft", "known_error": "In our test on pyrite, in which so large a shift was set by d levels, this method put the edge of absorption over 1 eV too high."}, "notes": ["The onsets share the error of HSE06's gap. In our one test on a compound with trivalent Cu, Ag or Au, the mixed-valent AgO, HSE06's gap was a few tenths of an eV narrower than the measured one, though it often overstates other metals' gaps between d levels.", "Coordinates of k are in the reciprocal axes of the conventional cell.", "The remaining notes are on the crystal's structure and ground state.", "In our tests on oxides and fluorides of Cu or Ag that is beyond divalent, the gap in r²SCAN was typically 45 to 65% narrower than HSE06's, which may itself be too wide."], "caution": "Some of these results are doubtful; see the notes after them.", "structure": {"origin_choice": 2, "cell": {"a": 5.433, "c": 12.375}, "sites": [["Ca", "4a", 0, 0.75, 0.125], ["Cu", "8d", 0, 0, 0.5], ["O", "16h", 0, 0.0276, 0.2599]], "relaxed_in": "r²SCAN", "starting_structure": "a calculated one from the Materials Project"}, "values": {"refractive_index_at_long_wavelengths": 2.14, "electronic_permittivity": 4.6, "refractive_index_at_589_nm": 2.27, "refractive_index_at_589_nm_by_polarisation": {"across c": 2.49, "along c": 1.73}, "birefringence_at_long_wavelengths": 0.634, "birefringence_at_589_nm": 0.758, "abbe_number": 11, "onset_of_direct_absorption_at_1_per_μm_eV": 3.12, "onset_above_band_gap_eV": 0.47, "onset_of_direct_absorption_at_10_per_μm_eV": 3.97, "direct_absorption_at_589_nm_per_μm": 0, "efficiency_of_an_ideal_solar_cell_0.5_μm_thick_by_direct_absorption_percent": 2.7}, "ground_state": {"method": "r²SCAN", "program": "dft", "energy_above_hull_meV_per_atom": 138, "magnetic_order": "none"}, "notes_on_the_results": {"notes": ["The shift to HSE06's gap, of 1.70 eV, is probably set by d or f levels. It would then be false for the other transitions, and this spectrum far from the real one.", "Every transition is moved up by 1.70 eV, which makes the least direct gap 3.09 eV, as in HSE06. The band gap in HSE06 is 2.65 eV, and without phonons nothing is absorbed between the two.", "The transition across r²SCAN's least direct gap, at a point near k = (0.5, 0.4, 0.5), is forbidden or nearly so: its Kane energy 2|p|²/m is under 0.01 eV. The first transition at that point whose mean Kane energy is 1 eV or more lies 1.45 eV higher.", "The polarisations' onsets lie close together: their spread, from where one reaches 1 per μm to where all do, is 0.03 eV.", "Up to 10 eV, the mean ε₂, smoothed, has peaks of 11 at 4.6 eV, 2.8 at 6.5 eV and 2.7 at 8.4 eV.", "Sunlight (AM1.5G) offers 4.5 mA/cm² above the band gap of 2.65 eV, of which a film 500 nm thick on a mirror, with no reflection at its front, absorbs 1.3. With only the radiative loss of a perfect absorber with that gap, a film's efficiency would be 2.7%. That counts only direct absorption. With so indirect a gap a real film also absorbs with a phonon's help, as silicon does, and could be far more efficient. That is as uncertain as the absorption near the edge.", "The shift exceeds the gap that it corrects, so the strength of the absorption near the edge is uncertain.", "If this gap lies between the filled and the empty d levels of Cu, HSE06 may overstate it, since in pyrite it sets such levels over 1 eV farther apart than GW does (Zhang and Jiang, 2021, Front. Chem. 9, 747972). The onsets would then be too high, and the index too low.", "In hindsight, the test on AgO probably shows no error of HSE06's.", "The remaining notes are on the crystal's structure and ground state.", "The crystal lies 138 meV per atom above another structure of this formula, one from the Materials Project in space group I4_1/a."]}, "run_times": {"this_property": ["HSE06 single point with band energies (14 atoms, 75 k-points, bands at 3 k-points): 38 s on 16 vCPUs (AMD EPYC).", "r²SCAN single point with independent-particle optics, 2 runs (14 atoms, 200 k-points): 12 s (1 k-point for the optics, 29 empty bands) and 3.9 min (51 empty bands) on 4 vCPUs (AMD EPYC).", "Together these used 26 vCPU-minutes."]}}